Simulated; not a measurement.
{"material": "amorphous Mg₀.₈Sc₀.₂O₀.₉₄N₀.₁ on InAs", "family": "amorphous insulators on silicon, germanium and other cubic channels", "design": {"channel": "InAs", "host": "Mg", "guest": "Sc", "share": 0.2, "nitrogen": 0.1}, "what": "one cell of amorphous Mg₀.₈Sc₀.₂O₀.₉₄N₀.₁", "formula": "Mg48Sc12N6O57", "method": "Quenched from the melt with the learned potential PET-MAD, which also gave the vibrations, and relaxed with its cell in r²SCAN (our DFT code). The gap with vibrations is from one snapshot, so its difference from the gap at rest is noisy. A gap is at Γ. It passes over one filled level for every 20 anions, and up to as many empty ones that are spread over fewer than ten atoms. The optical permittivity is from r²SCAN in VASP.", "check_against_measurements": {"summary": "This method failed its check, against internal photoemission from one group on 12 channels and photoemission from seven groups on silicon. Between channels, a change in the insulator's conduction edge over the channel's valence edge was 0.68 eV off (root mean square), where 0.5 was allowed and predicting no change gives 0.70. A change of insulator was 0.69 eV off for electrons, against 0.64, and 0.87 for holes, against 0.92. Without silica, both were about twice as far off as predicting no change. Against internal photoemission, the conduction edges of insulators other than silica lay 0.5 eV too low on silicon, on average, and 0.5 eV too high on germanium. Barriers for holes were 0.7 eV too high on average, and Al₂O₃'s and HfO₂'s on silicon 0.9 to 2.3 eV too high. Nine of the alloy channels weren't compared, SiGe among them. The channel's gap, which the barrier for electrons subtracts, is unchecked, as are the density, the permittivity and the bonds.", "properties": {}}, "caveats": ["By our own rule, a cell is partly crystallised if its cations' strongest Bragg peak is over half a perfect crystal's. Glassy ones have 0.15 to 0.4 of it, and some lie between.", "The hybrid's gaps of these glasses can miss those of real films by about 2 eV either way. Silica's is 9.9 eV against a measured 8.9 (Afanas'ev and Stesmans, 2000)."], "quench_ps": 13.8, "partly_crystallised": false, "density_g_cm3": 3.038, "optical_permittivity_zz": 3.412, "gap_ev": {"r2scan": 3.079, "hse06": 3.858, "dielectric_dependent_pbe0": 4.934, "dielectric_dependent_pbe0_with_vibrations": 4.901}, "cations": {"Mg": {"anions_around": 4.438, "median_bond_angstrom": 2.017}, "Sc": {"anions_around": 5.583, "median_bond_angstrom": 2.119}}, "largest_force_left_ev_angstrom": 0.041, "structure_from_learned_potential": {"lattice_angstrom": [[11.426, 0.0, 0.0], [0.0, 11.426, 0.0], [0.0, 0.0, 11.426]], "sites_fractional": [["Sc", 0.868, 0.554, 0.1415], ["O", 0.2099, 0.3839, 0.0604], ["Mg", 0.5242, 0.1285, 0.0677], ["O", 0.7373, 0.862, 0.1303], ["Mg", 0.9098, 0.6531, 0.421], ["O", 0.3179, 0.6043, 0.8214], ["O", 0.6311, 0.0341, 0.9829], ["Mg", 0.5553, 0.0153, 0.5712], ["Mg", 0.661, 0.5608, 0.5152], ["O", 0.9789, 0.502, 0.4525], ["Sc", 0.5304, 0.4023, 0.6091], ["O", 0.7842, 0.666, 0.5452], ["Mg", 0.2084, 0.5239, 0.1786], ["Mg", 0.3903, 0.9315, 0.2424], ["O", 0.3238, 0.8951, 0.0749], ["Mg", 0.4769, 0.5487, 0.8528], ["O", 0.7995, 0.4064, 0.2429], ["Mg", 0.4664, 0.2029, 0.2925], ["O", 0.8496, 0.5729, 0.7841], ["Mg", 0.1153, 0.2639, 0.7074], ["O", 0.3356, 0.7603, 0.6326], ["O", 0.7861, 0.1483, 0.2433], ["O", 0.22, 0.145, 0.0805], ["Mg", 0.2827, 0.0292, 0.972], ["O", 0.6429, 0.6078, 0.1475], ["O", 0.8866, 0.9166, 0.8681], ["Mg", 0.2437, 0.3147, 0.4694], ["Sc", 0.4897, 0.3946, 0.1146], ["N", 0.031, 0.9339, 0.1831], ["N", 0.3908, 0.5157, 0.1966], ["O", 0.5587, 0.594, 0.3864], ["Mg", 0.7919, 0.4499, 0.8726], ["Mg", 0.0371, 0.3782, 0.0354], ["O", 0.6355, 0.4981, 0.9004], ["O", 0.0114, 0.7255, 0.7425], ["O", 0.9848, 0.0294, 0.4379], ["Mg", 0.6828, 0.7624, 0.2585], ["Mg", 0.2486, 0.4535, 0.8846], ["Sc", 0.7981, 0.2706, 0.1076], ["O", 0.9977, 0.1352, 0.7444], ["Mg", 0.7333, 0.9059, 0.9712], ["O", 0.4943, 0.7963, 0.274], ["Mg", 0.7615, 0.9228, 0.7434], ["Sc", 0.5882, 0.3212, 0.8822], ["O", 0.6394, 0.0401, 0.7203], ["Sc", 0.468, 0.6657, 0.1609], ["Mg", 0.9505, 0.1465, 0.3204], ["O", 0.4103, 0.8807, 0.8235], ["Mg", 0.6491, 0.6613, 0.9766], ["O", 0.2467, 0.2926, 0.81], ["Mg", 0.4674, 0.7431, 0.4376], ["O", 0.3728, 0.414, 0.5321], ["Mg", 0.9088, 0.2588, 0.8153], ["Mg", 0.0821, 0.6355, 0.9899], ["O", 0.0802, 0.4973, 0.8909], ["O", 0.4792, 0.6732, 0.986], ["O", 0.0457, 0.2437, 0.217], ["N", 0.1403, 0.9112, 0.6434], ["O", 0.7473, 0.2938, 0.8049], ["Mg", 0.058, 0.098, 0.0995], ["Mg", 0.344, 0.581, 0.6202], ["O", 0.9744, 0.3689, 0.6963], ["O", 0.7284, 0.8986, 0.3663], ["Sc", 0.3401, 0.7615, 0.9362], ["O", 0.6778, 0.1279, 0.497], ["Mg", 0.1392, 0.5685, 0.4575], ["Mg", 0.5013, 0.7674, 0.7043], ["O", 0.8985, 0.2722, 0.4236], ["N", 0.5365, 0.5775, 0.6672], ["O", 0.8389, 0.9064, 0.596], ["Mg", 0.6811, 0.2025, 0.6642], ["Mg", 0.9893, 0.8186, 0.5956], ["O", 0.4291, 0.3969, 0.9376], ["Mg", 0.8847, 0.3894, 0.547], ["Mg", 0.3715, 0.1926, 0.7365], ["Mg", 0.0713, 0.8836, 0.8121], ["O", 0.0286, 0.501, 0.1715], ["O", 0.5238, 0.2718, 0.7213], ["O", 0.517, 0.0545, 0.2284], ["O", 0.8419, 0.6798, 0.2688], ["Sc", 0.0152, 0.538, 0.7319], ["O", 0.2022, 0.681, 0.1056], ["O", 0.9424, 0.1972, 0.9897], ["Mg", 0.9688, 0.0596, 0.8926], ["Mg", 0.2254, 0.7986, 0.4995], ["O", 0.3918, 0.0621, 0.6135], ["Mg", 0.8978, 0.8157, 0.1622], ["Mg", 0.5311, 0.0072, 0.8509], ["O", 0.0588, 0.7493, 0.4469], ["O", 0.4058, 0.2499, 0.1349], ["Sc", 0.3931, 0.5, 0.3705], ["Mg", 0.3124, 0.26, 0.9758], ["O", 0.4102, 0.1269, 0.9052], ["N", 0.6907, 0.7751, 0.8367], ["O", 0.2034, 0.432, 0.3452], ["O", 0.5612, 0.3467, 0.299], ["O", 0.9215, 0.693, 0.027], ["O", 0.2638, 0.9261, 0.3816], ["O", 0.8653, 0.4151, 0.0173], ["O", 0.5553, 0.8412, 0.5549], ["Mg", 0.986, 0.393, 0.3138], ["Mg", 0.3119, 0.9256, 0.6853], ["Mg", 0.685, 0.0007, 0.2281], ["Mg", 0.7067, 0.6353, 0.7234], ["O", 0.1663, 0.5659, 0.6307], ["Sc", 0.149, 0.8525, 0.0784], ["O", 0.3138, 0.644, 0.4369], ["O", 0.6301, 0.2801, 0.0504], ["N", 0.6962, 0.3862, 0.5337], ["O", 0.115, 0.9899, 0.9463], ["O", 0.1661, 0.771, 0.9018], ["Mg", 0.8769, 0.7335, 0.8589], ["Mg", 0.8133, 0.0143, 0.4646], ["O", 0.1735, 0.1926, 0.5646], ["Sc", 0.7239, 0.2711, 0.3915], ["Mg", 0.193, 0.707, 0.7346], ["Mg", 0.0799, 0.9118, 0.3509], ["Mg", 0.2783, 0.0749, 0.4783], ["Mg", 0.6528, 0.4934, 0.2797], ["Mg", 0.0535, 0.0635, 0.5959], ["Mg", 0.7183, 0.8164, 0.5135], ["Sc", 0.2273, 0.2645, 0.2047], ["O", 0.3101, 0.1997, 0.3582]]}, "structure_after_r2scan": {"lattice_angstrom": [[11.329, 0.057, 0.287], [0.057, 11.395, 0.058], [0.287, 0.058, 11.447]], "sites_fractional": [["Sc", 0.8476, 0.5626, 0.1463], ["O", 0.2152, 0.3794, 0.0562], ["Mg", 0.5289, 0.1308, 0.084], ["O", 0.7389, 0.884, 0.1434], ["Mg", 0.9143, 0.66, 0.4203], ["O", 0.3293, 0.5933, 0.8117], ["O", 0.6226, 0.0375, 0.97], ["Mg", 0.5642, 0.0265, 0.5819], ["Mg", 0.673, 0.5614, 0.514], ["O", 0.9896, 0.5109, 0.4419], ["Sc", 0.5317, 0.3901, 0.5686], ["O", 0.7921, 0.669, 0.5563], ["Mg", 0.2172, 0.5094, 0.1714], ["Mg", 0.3907, 0.9467, 0.2517], ["O", 0.3162, 0.8967, 0.0964], ["Mg", 0.4891, 0.5031, 0.8157], ["O", 0.7564, 0.4049, 0.2358], ["Mg", 0.4708, 0.2195, 0.2976], ["O", 0.8321, 0.563, 0.8087], ["Mg", 0.1145, 0.2625, 0.701], ["O", 0.3404, 0.7501, 0.607], ["O", 0.7892, 0.1557, 0.2471], ["O", 0.2379, 0.137, 0.0768], ["Mg", 0.2968, 0.0162, 0.9687], ["O", 0.6748, 0.623, 0.1432], ["O", 0.8902, 0.9269, 0.8776], ["Mg", 0.2406, 0.3132, 0.4637], ["Sc", 0.4986, 0.4083, 0.0542], ["N", 0.033, 0.9374, 0.1851], ["N", 0.4259, 0.5178, 0.191], ["O", 0.5565, 0.5964, 0.3991], ["Mg", 0.7476, 0.4365, 0.8921], ["Mg", 0.0349, 0.373, 0.0398], ["O", 0.6028, 0.513, 0.9337], ["O", 0.9951, 0.7245, 0.752], ["O", 0.99, 0.0402, 0.4394], ["Mg", 0.6721, 0.7644, 0.2545], ["Mg", 0.2464, 0.4426, 0.8791], ["Sc", 0.7911, 0.2762, 0.1076], ["O", 0.9921, 0.1403, 0.7419], ["Mg", 0.7437, 0.9183, 0.9848], ["O", 0.4882, 0.8032, 0.281], ["Mg", 0.7727, 0.9332, 0.7522], ["Sc", 0.6009, 0.1823, 0.8569], ["O", 0.6384, 0.047, 0.7378], ["Sc", 0.3942, 0.6987, 0.177], ["Mg", 0.9552, 0.1547, 0.3166], ["O", 0.3991, 0.8585, 0.8155], ["Mg", 0.6253, 0.6719, 0.9881], ["O", 0.2395, 0.2813, 0.8049], ["Mg", 0.4648, 0.7452, 0.4457], ["O", 0.3532, 0.4219, 0.5343], ["Mg", 0.9099, 0.2722, 0.8198], ["Mg", 0.0757, 0.6221, 0.0112], ["O", 0.0802, 0.4955, 0.8954], ["O", 0.4668, 0.7175, 0.0206], ["O", 0.057, 0.2453, 0.2077], ["N", 0.1402, 0.8989, 0.6519], ["O", 0.7443, 0.28, 0.8036], ["Mg", 0.0695, 0.1005, 0.0976], ["Mg", 0.3366, 0.5684, 0.6285], ["O", 0.9794, 0.3748, 0.6902], ["O", 0.7356, 0.9018, 0.3767], ["Sc", 0.3313, 0.7282, 0.9269], ["O", 0.6912, 0.1338, 0.5007], ["Mg", 0.1423, 0.579, 0.4575], ["Mg", 0.4898, 0.7462, 0.6919], ["O", 0.9111, 0.2904, 0.4072], ["N", 0.5445, 0.5687, 0.6579], ["O", 0.8419, 0.9104, 0.6011], ["Mg", 0.7037, 0.2354, 0.6407], ["Mg", 0.9854, 0.8131, 0.6027], ["O", 0.4134, 0.3838, 0.9129], ["Mg", 0.9, 0.397, 0.5389], ["Mg", 0.3735, 0.1899, 0.7269], ["Mg", 0.0623, 0.8765, 0.8239], ["O", 0.0289, 0.5054, 0.1614], ["O", 0.5288, 0.2668, 0.6948], ["O", 0.5235, 0.0644, 0.2415], ["O", 0.8422, 0.6864, 0.2773], ["Sc", 0.0044, 0.5388, 0.7473], ["O", 0.2233, 0.671, 0.1021], ["O", 0.9511, 0.2036, 0.9914], ["Mg", 0.9809, 0.0686, 0.893], ["Mg", 0.2226, 0.8005, 0.4906], ["O", 0.392, 0.0596, 0.6075], ["Mg", 0.8948, 0.8229, 0.1758], ["Mg", 0.5467, 0.9338, 0.8569], ["O", 0.0574, 0.7581, 0.4473], ["O", 0.4215, 0.262, 0.1353], ["Sc", 0.3921, 0.4992, 0.3659], ["Mg", 0.315, 0.2505, 0.9645], ["O", 0.4187, 0.1198, 0.89], ["N", 0.685, 0.7906, 0.8477], ["O", 0.2069, 0.4243, 0.3309], ["O", 0.5412, 0.3511, 0.3742], ["O", 0.923, 0.7027, 0.0385], ["O", 0.26, 0.9339, 0.3831], ["O", 0.8579, 0.4168, 0.0178], ["O", 0.5581, 0.8473, 0.5661], ["Mg", 0.018, 0.4005, 0.3089], ["Mg", 0.3161, 0.9196, 0.6767], ["Mg", 0.6901, 0.0095, 0.2536], ["Mg", 0.711, 0.6422, 0.7249], ["O", 0.1573, 0.576, 0.632], ["Sc", 0.1475, 0.8531, 0.0771], ["O", 0.3021, 0.6516, 0.4003], ["O", 0.6353, 0.2698, 0.0292], ["N", 0.7165, 0.3885, 0.5388], ["O", 0.1235, 0.9877, 0.9456], ["O", 0.1574, 0.7584, 0.9061], ["Mg", 0.8663, 0.7274, 0.8773], ["Mg", 0.8203, 0.0171, 0.4693], ["O", 0.1736, 0.1884, 0.5609], ["Sc", 0.732, 0.2893, 0.3857], ["Mg", 0.1809, 0.7167, 0.7248], ["Mg", 0.0807, 0.9196, 0.3508], ["Mg", 0.283, 0.0769, 0.476], ["Mg", 0.6111, 0.5061, 0.2588], ["Mg", 0.0547, 0.0579, 0.599], ["Mg", 0.7218, 0.819, 0.5215], ["Sc", 0.2414, 0.2582, 0.1981], ["O", 0.3102, 0.1974, 0.3537]]}, "run_times": ["r²SCAN and HSE06 on the channel's crystal in our DFT code (8 atoms): 52 s on 16 vCPUs (AMD EPYC).", "melt, quench and vibrations of the glass with PET-MAD, 6 runs (123 atoms): 1,158 to 2,441 s each on 4 vCPUs (AMD EPYC, Intel Xeon).", "r²SCAN relaxation of the glass in our DFT code, 6 runs (123 atoms): 142 to 513 s each on 16 vCPUs (Intel Xeon).", "levels of the glass in our DFT code, once with HSE06 and twice with dielectric-dependent PBE0, 6 runs (123 atoms): 346 to 583 s each on 16 vCPUs (AMD EPYC).", "melt and quench of the insulator on the channel with PET-MAD, 10 runs (294 atoms): 1,305 to 1,691 s each on 16 vCPUs (AMD EPYC).", "r²SCAN relaxation of the stack in our DFT code, 10 runs (294 atoms): 395 to 929 s each on 16 vCPUs (AMD EPYC, Intel Xeon)."]}